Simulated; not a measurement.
{"formula": "MgZnZrO4", "space_group": "Imma", "property": "effective masses", "method": {"name": "r²SCAN without spin–orbit coupling or phonons, as the bare bands' conductivity masses, averaged over each edge's carriers at 300 K", "program": "The DFT code and BoltzTraP2 26.3.1", "known_error": "In our tests against HSE06 with spin–orbit coupling, r²SCAN's mean masses were 8% off for the electrons of 12 semiconductors and 13% off for the holes of nine, which were mostly too light."}, "notes": ["A carrier's mass is the harmonic mean over directions.", "The distance to the next band is the least at one k-point, among the states within 0.1 eV of the edge.", "Coordinates of k are in the reciprocal axes of the conventional cell.", "The remaining notes are on the crystal's structure and ground state.", "The gap in r²SCAN is typically 20 to 30% too narrow, by our tests."], "structure": {"cell": {"a": 6.015, "b": 6.316, "c": 8.651}, "sites": [["Mg", "4c", 0.25, 0.25, 0.25], ["Zn", "4e", 0, 0.25, 0.638], ["Zr", "4a", 0, 0, 0], ["O", "8h", 0, 0.0184, 0.2393], ["O", "8i", 0.2327, 0.25, 0.0047]], "relaxed_in": "r²SCAN", "starting_structure": "a calculated one from the Alexandria database"}, "values": {"electron_mass_mₑ": 0.52, "electron_masses_by_direction_mₑ": {"along a": 0.45, "along b": 0.55, "along c": 0.57}, "electron_density_of_states_mass_mₑ": 0.5, "effective_density_of_conduction_states_at_300_K_per_cm3": 8.9e+18, "conduction_bottom_at": "Γ", "distance_to_the_next_conduction_band_eV": 0.68, "hole_mass_mₑ": 2.4, "hole_masses_by_direction_mₑ": {"along c": 1.8, "along a": 2.0, "along b": 4.5}, "hole_density_of_states_mass_mₑ": 8.0, "effective_density_of_valence_states_at_300_K_per_cm3": 5.7e+20, "valence_top_at": "near k = (0.16, 0, 0.19)", "distance_to_the_next_valence_band_eV": 0.0}, "ground_state": {"method": "r²SCAN", "program": "dft", "energy_above_hull_meV_per_atom": 77, "magnetic_order": "none"}, "notes_on_the_results": {"notes": ["The valence band comes within 0.02 eV of its top at Γ too."]}, "run_times": {"this_property": ["r²SCAN single point with band energies, 2 runs (14 atoms, 4×4×4 k-mesh): 7 s (bands at 64 k-points) and 9 s (bands at 1 k-point) on 4 vCPUs (AMD EPYC).", "r²SCAN single point with band energies, 5 runs (14 atoms, 4×4×4 k-mesh): from 8 s (bands at 128 k-points) to 15 s (bands at 320 k-points) on 16 vCPUs (AMD EPYC), summing to 52 s.", "BoltzTraP2, band interpolation and Boltzmann transport (14 atoms, 5 bands, 706 irreducible k-points): 34 s on 4 vCPUs (AMD EPYC).", "Together these used 17 vCPU-minutes."]}}